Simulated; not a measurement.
{"material": "amorphous Ta₀.₉La₀.₁O₁.₇₅N₀.₄₄ on 4H-SiC", "family": "amorphous insulators on GaN and silicon carbide", "design": {"channel": "4H-SiC", "host": "Ta", "guest": "La", "share": 0.1, "nitrogen": 0.2}, "what": "one periodic stack of amorphous Ta₀.₉La₀.₁O₁.₇₅N₀.₄₄ and 4H-SiC(0001), with two interfaces", "formula": "La3Ta26C120H24N15O59Si120", "method": "Quenched from the melt with the learned potential PET-MAD, and partly relaxed in r²SCAN with the channel's inner planes held. The barriers use this stack's line-up, HSE06 edges for the channel, and dielectric-dependent PBE0 edges for the vibrating glass. The channel is two mirrored halves, whose backs are capped with hydrogen and face each other across a gap.", "check_against_measurements": {"summary": "Barriers for holes were compared with 18 photoemission values from three groups, mostly of simple oxides on GaN. A change of insulator within one group's values was 0.63 eV off, against 1.03 eV for predicting no change, but among the metal oxides alone it was hardly better than predicting no change. Barriers for electrons failed the same check (1.6 eV off, no better than no change), and oxynitrides, the interface's own dipole and the other properties are unchecked.", "properties": {"barrier for holes": {"bar": "missed, with an error in a change of 0.63 eV, where 0.5 was allowed and predicting no change gives 1.03", "least_change_taken_as_resolved": "0.65 eV"}}, "failed": {"barrier for electrons": "an error in a change of 1.63 eV, against a bar of 0.50 and 1.60 for predicting no change"}}, "known_limit": "Against 12 measured cases on GaN and SiC, ten of this method's conduction edges were within about 0.8 eV, as often high as low. MgO's was about 3 eV too low, and that of an oxide of Al and Ti 1.5 eV too high. So a change in the barrier for electrons between insulators was no better than predicting none.", "caveats": ["By our own rule, a cell is partly crystallised if its cations' strongest Bragg peak is over half a perfect crystal's. Glassy ones have 0.15 to 0.4 of it, and some lie between.", "The hybrid's gaps of these glasses can miss those of real films by about 2 eV either way. Silica's is 9.9 eV against a measured 8.9 (Afanas'ev and Stesmans, 2000), and MgO's barriers on GaN are 2.3 eV for holes and 0.1 for electrons, against a measured 1.2 and 2.8 (Supardan and colleagues, 2019)."], "quench_ps": 13.8, "partly_crystallised": false, "strongest_bragg_peak_of_the_cations": 0.392, "barriers_ev": {"electrons": 0.082, "holes": 1.17}, "r2scan_gap_at_one_k_point_ev": 2.557, "largest_force_left_ev_angstrom": 0.063, "structure_from_learned_potential": {"lattice_angstrom": [[9.228, 5.328, 0.0], [-9.228, 5.328, 0.0], [0.0, 0.0, 45.37]], "sites_fractional": [["Si", 0.9976, 0.5018, 0.6041], ["Si", 0.1707, 0.8401, 0.6053], ["Si", 0.0007, 0.0026, 0.6047], ["Si", 0.1662, 0.3379, 0.6041], ["Si", 0.334, 0.6702, 0.6059], ["Si", 0.337, 0.1702, 0.604], ["Si", 0.5014, 0.5042, 0.6029], ["Si", 0.671, 0.8392, 0.6037], ["Si", 0.5012, 0.0019, 0.6039], ["Si", 0.6687, 0.3397, 0.6034], ["Si", 0.8372, 0.6723, 0.6041], ["Si", 0.836, 0.1691, 0.6039], ["C", 0.1671, 0.6703, 0.5918], ["C", 0.3358, 0.0035, 0.5899], ["C", 0.1686, 0.17, 0.5916], ["C", 0.3332, 0.5029, 0.5904], ["C", 0.5014, 0.8361, 0.5904], ["C", 0.5007, 0.3364, 0.5901], ["C", 0.6697, 0.6708, 0.59], ["C", 0.8365, 0.0042, 0.5899], ["C", 0.6687, 0.1701, 0.5912], ["C", 0.8341, 0.5047, 0.5895], ["C", 0.0035, 0.8383, 0.5905], ["C", 0.9998, 0.3361, 0.5898], ["Si", 0.1668, 0.6675, 0.5493], ["Si", 0.3334, 0.0001, 0.5485], ["Si", 0.1669, 0.167, 0.549], ["Si", 0.333, 0.5007, 0.5487], ["Si", 0.4998, 0.8335, 0.5488], ["Si", 0.4999, 0.3337, 0.5484], ["Si", 0.6674, 0.6675, 0.5485], ["Si", 0.8339, 0.0006, 0.5484], ["Si", 0.6671, 0.1672, 0.5488], ["Si", 0.8336, 0.501, 0.5483], ["Si", 0.0007, 0.8341, 0.5488], ["Si", 0.9998, 0.3338, 0.5485], ["C", 0.1667, 0.5, 0.5348], ["C", 0.3333, 0.8333, 0.5348], ["C", 0.1667, 1.0, 0.5348], ["C", 0.3333, 0.3333, 0.5348], ["C", 0.5, 0.6667, 0.5348], ["C", 0.5, 0.1667, 0.5348], ["C", 0.6667, 0.5, 0.5348], ["C", 0.8333, 0.8333, 0.5348], ["C", 0.6667, 1.0, 0.5348], ["C", 0.8333, 0.3333, 0.5348], ["C", 0.0, 0.6667, 0.5348], ["C", 0.0, 0.1667, 0.5348], ["Si", 0.1667, 0.5, 0.493], ["Si", 0.3333, 0.8333, 0.493], ["Si", 0.1667, 1.0, 0.493], ["Si", 0.3333, 0.3333, 0.493], ["Si", 0.5, 0.6667, 0.493], ["Si", 0.5, 0.1667, 0.493], ["Si", 0.6667, 0.5, 0.493], ["Si", 0.8333, 0.8333, 0.493], ["Si", 0.6667, 1.0, 0.493], ["Si", 0.8333, 0.3333, 0.493], ["Si", 0.0, 0.6667, 0.493], ["Si", 0.0, 0.1667, 0.493], ["C", 0.1667, 0.6667, 0.4791], ["C", 0.3333, 0.0, 0.4791], ["C", 0.1667, 0.1667, 0.4791], ["C", 0.3333, 0.5, 0.4791], ["C", 0.5, 0.8333, 0.4791], ["C", 0.5, 0.3333, 0.4791], ["C", 0.6667, 0.6667, 0.4791], ["C", 0.8333, 0.0, 0.4791], ["C", 0.6667, 0.1667, 0.4791], ["C", 0.8333, 0.5, 0.4791], ["C", 0.0, 0.8333, 0.4791], ["C", 0.0, 0.3333, 0.4791], ["Si", 0.1667, 0.6667, 0.4375], ["Si", 0.3333, 0.0, 0.4375], ["Si", 0.1667, 0.1667, 0.4375], ["Si", 0.3333, 0.5, 0.4375], ["Si", 0.5, 0.8333, 0.4375], ["Si", 0.5, 0.3333, 0.4375], ["Si", 0.6667, 0.6667, 0.4375], ["Si", 0.8333, 0.0, 0.4375], ["Si", 0.6667, 0.1667, 0.4375], ["Si", 0.8333, 0.5, 0.4375], ["Si", 0.0, 0.8333, 0.4375], ["Si", 0.0, 0.3333, 0.4375], ["C", 1.0, 0.5, 0.4238], ["C", 0.1667, 0.8333, 0.4238], ["C", 0.0, 0.0, 0.4238], ["C", 0.1667, 0.3333, 0.4238], ["C", 0.3333, 0.6667, 0.4238], ["C", 0.3333, 0.1667, 0.4238], ["C", 0.5, 0.5, 0.4238], ["C", 0.6667, 0.8333, 0.4238], ["C", 0.5, 1.0, 0.4238], ["C", 0.6667, 0.3333, 0.4238], ["C", 0.8333, 0.6667, 0.4238], ["C", 0.8333, 0.1667, 0.4238], ["Si", 1.0, 0.5, 0.382], ["Si", 0.1667, 0.8333, 0.382], ["Si", 0.0, 0.0, 0.382], ["Si", 0.1667, 0.3333, 0.382], ["Si", 0.3333, 0.6667, 0.382], ["Si", 0.3333, 0.1667, 0.382], ["Si", 0.5, 0.5, 0.382], ["Si", 0.6667, 0.8333, 0.382], ["Si", 0.5, 1.0, 0.382], ["Si", 0.6667, 0.3333, 0.382], ["Si", 0.8333, 0.6667, 0.382], ["Si", 0.8333, 0.1667, 0.382], ["C", 0.1667, 0.6667, 0.3681], ["C", 0.3333, 0.0, 0.3681], ["C", 0.1667, 0.1667, 0.3681], ["C", 0.3333, 0.5, 0.3681], ["C", 0.5, 0.8333, 0.3681], ["C", 0.5, 0.3333, 0.3681], ["C", 0.6667, 0.6667, 0.3681], ["C", 0.8333, 0.0, 0.3681], ["C", 0.6667, 0.1667, 0.3681], ["C", 0.8333, 0.5, 0.3681], ["C", 0.0, 0.8333, 0.3681], ["C", 0.0, 0.3333, 0.3681], ["H", 0.1667, 0.6667, 0.3445], ["H", 0.3333, 0.0, 0.3445], ["H", 0.1667, 0.1667, 0.3445], ["H", 0.3333, 0.5, 0.3445], ["H", 0.5, 0.8333, 0.3445], ["H", 0.5, 0.3333, 0.3445], ["H", 0.6667, 0.6667, 0.3445], ["H", 0.8333, 0.0, 0.3445], ["H", 0.6667, 0.1667, 0.3445], ["H", 0.8333, 0.5, 0.3445], ["H", 0.0, 0.8333, 0.3445], ["H", 0.0, 0.3333, 0.3445], ["Si", 0.9966, 0.5004, 0.0012], ["Si", 0.1615, 0.8339, 0.9993], ["Si", 0.999, 0.9985, 0.9997], ["Si", 0.1616, 0.3306, 0.0012], ["Si", 0.3282, 0.6681, 0.001], ["Si", 0.332, 0.1689, 0.9996], ["Si", 0.4988, 0.4984, 0.9993], ["Si", 0.6551, 0.8293, 0.9966], ["Si", 0.4964, 0.9994, 0.0012], ["Si", 0.6645, 0.3326, 0.001], ["Si", 0.8328, 0.6684, 0.9998], ["Si", 0.8285, 0.1641, 0.0005], ["C", 0.162, 0.667, 0.0141], ["C", 0.3301, 0.0006, 0.0132], ["C", 0.1647, 0.166, 0.0138], ["C", 0.3309, 0.4995, 0.0128], ["C", 0.496, 0.8331, 0.0143], ["C", 0.4985, 0.3332, 0.0142], ["C", 0.6638, 0.6676, 0.0122], ["C", 0.8281, 0.9964, 0.0119], ["C", 0.664, 0.1658, 0.0142], ["C", 0.8301, 0.5001, 0.0141], ["C", 0.997, 0.8333, 0.0145], ["C", 0.9954, 0.3317, 0.0144], ["Si", 0.1658, 0.667, 0.0556], ["Si", 0.3326, 0.0001, 0.0553], ["Si", 0.1664, 0.1663, 0.0555], ["Si", 0.3332, 0.5, 0.0552], ["Si", 0.4998, 0.8334, 0.0556], ["Si", 0.4998, 0.3335, 0.0556], ["Si", 0.6663, 0.6673, 0.0547], ["Si", 0.832, 0.9986, 0.0547], ["Si", 0.6664, 0.1665, 0.0558], ["Si", 0.8328, 0.5003, 0.0557], ["Si", 0.9994, 0.8332, 0.0556], ["Si", 0.999, 0.3329, 0.0558], ["C", 0.1667, 0.5, 0.0693], ["C", 0.3333, 0.8333, 0.0693], ["C", 0.1667, 1.0, 0.0693], ["C", 0.3333, 0.3333, 0.0693], ["C", 0.5, 0.6667, 0.0693], ["C", 0.5, 0.1667, 0.0693], ["C", 0.6667, 0.5, 0.0693], ["C", 0.8333, 0.8333, 0.0693], ["C", 0.6667, 1.0, 0.0693], ["C", 0.8333, 0.3333, 0.0693], ["C", 0.0, 0.6667, 0.0693], ["C", 0.0, 0.1667, 0.0693], ["Si", 0.1667, 0.5, 0.111], ["Si", 0.3333, 0.8333, 0.111], ["Si", 0.1667, 1.0, 0.111], ["Si", 0.3333, 0.3333, 0.111], ["Si", 0.5, 0.6667, 0.111], ["Si", 0.5, 0.1667, 0.111], ["Si", 0.6667, 0.5, 0.111], ["Si", 0.8333, 0.8333, 0.111], ["Si", 0.6667, 1.0, 0.111], ["Si", 0.8333, 0.3333, 0.111], ["Si", 0.0, 0.6667, 0.111], ["Si", 0.0, 0.1667, 0.111], ["C", 0.1667, 0.6667, 0.1249], ["C", 0.3333, 0.0, 0.1249], ["C", 0.1667, 0.1667, 0.1249], ["C", 0.3333, 0.5, 0.1249], ["C", 0.5, 0.8333, 0.1249], ["C", 0.5, 0.3333, 0.1249], ["C", 0.6667, 0.6667, 0.1249], ["C", 0.8333, 0.0, 0.1249], ["C", 0.6667, 0.1667, 0.1249], ["C", 0.8333, 0.5, 0.1249], ["C", 0.0, 0.8333, 0.1249], ["C", 0.0, 0.3333, 0.1249], ["Si", 0.1667, 0.6667, 0.1665], ["Si", 0.3333, 0.0, 0.1665], ["Si", 0.1667, 0.1667, 0.1665], ["Si", 0.3333, 0.5, 0.1665], ["Si", 0.5, 0.8333, 0.1665], ["Si", 0.5, 0.3333, 0.1665], ["Si", 0.6667, 0.6667, 0.1665], ["Si", 0.8333, 0.0, 0.1665], ["Si", 0.6667, 0.1667, 0.1665], ["Si", 0.8333, 0.5, 0.1665], ["Si", 0.0, 0.8333, 0.1665], ["Si", 0.0, 0.3333, 0.1665], ["C", 1.0, 0.5, 0.1802], ["C", 0.1667, 0.8333, 0.1802], ["C", 0.0, 0.0, 0.1802], ["C", 0.1667, 0.3333, 0.1802], ["C", 0.3333, 0.6667, 0.1802], ["C", 0.3333, 0.1667, 0.1802], ["C", 0.5, 0.5, 0.1802], ["C", 0.6667, 0.8333, 0.1802], ["C", 0.5, 1.0, 0.1802], ["C", 0.6667, 0.3333, 0.1802], ["C", 0.8333, 0.6667, 0.1802], ["C", 0.8333, 0.1667, 0.1802], ["Si", 1.0, 0.5, 0.222], ["Si", 0.1667, 0.8333, 0.222], ["Si", 0.0, 0.0, 0.222], ["Si", 0.1667, 0.3333, 0.222], ["Si", 0.3333, 0.6667, 0.222], ["Si", 0.3333, 0.1667, 0.222], ["Si", 0.5, 0.5, 0.222], ["Si", 0.6667, 0.8333, 0.222], ["Si", 0.5, 1.0, 0.222], ["Si", 0.6667, 0.3333, 0.222], ["Si", 0.8333, 0.6667, 0.222], ["Si", 0.8333, 0.1667, 0.222], ["C", 0.1667, 0.6667, 0.2359], ["C", 0.3333, 0.0, 0.2359], ["C", 0.1667, 0.1667, 0.2359], ["C", 0.3333, 0.5, 0.2359], ["C", 0.5, 0.8333, 0.2359], ["C", 0.5, 0.3333, 0.2359], ["C", 0.6667, 0.6667, 0.2359], ["C", 0.8333, 0.0, 0.2359], ["C", 0.6667, 0.1667, 0.2359], ["C", 0.8333, 0.5, 0.2359], ["C", 0.0, 0.8333, 0.2359], ["C", 0.0, 0.3333, 0.2359], ["H", 0.1667, 0.6667, 0.2595], ["H", 0.3333, 0.0, 0.2595], ["H", 0.1667, 0.1667, 0.2595], ["H", 0.3333, 0.5, 0.2595], ["H", 0.5, 0.8333, 0.2595], ["H", 0.5, 0.3333, 0.2595], ["H", 0.6667, 0.6667, 0.2595], ["H", 0.8333, 0.0, 0.2595], ["H", 0.6667, 0.1667, 0.2595], ["H", 0.8333, 0.5, 0.2595], ["H", 0.0, 0.8333, 0.2595], ["H", 0.0, 0.3333, 0.2595], ["Ta", 0.6407, 0.1508, 0.9343], ["O", 0.9889, 0.9926, 0.6412], ["O", 0.3525, 0.8416, 0.6979], ["Ta", 0.0149, 0.8606, 0.9355], ["O", 0.1116, 0.4179, 0.909], ["Ta", 0.8108, 0.4946, 0.6667], ["O", 0.6878, 0.1417, 0.7369], ["O", 0.1512, 0.8405, 0.964], ["O", 0.5055, 0.1867, 0.9173], ["O", 0.8158, 0.451, 0.7499], ["O", 0.3758, 0.5114, 0.7518], ["O", 0.7181, 0.7734, 0.7996], ["O", 0.958, 0.1764, 0.6912], ["O", 0.1493, 0.9414, 0.9035], ["Ta", 0.4788, 0.4609, 0.7242], ["O", 0.4785, 0.8966, 0.8173], ["O", 0.4948, 0.6134, 0.6982], ["O", 0.9973, 0.9566, 0.8185], ["O", 0.1684, 0.7219, 0.7987], ["O", 0.3298, 0.2134, 0.8295], ["O", 0.1977, 0.3115, 0.794], ["Ta", 0.3586, 0.0283, 0.665], ["O", 0.6734, 0.359, 0.6392], ["O", 0.3241, 0.6834, 0.9653], ["O", 0.6259, 0.2833, 0.8026], ["O", 0.1371, 0.3211, 0.9651], ["Ta", 0.4441, 0.809, 0.9348], ["Ta", 0.3254, 0.1295, 0.7301], ["Ta", 0.2744, 0.5017, 0.8818], ["N", 0.9723, 0.4789, 0.6416], ["Ta", 0.0904, 0.1051, 0.7897], ["O", 0.5075, 0.5185, 0.6391], ["Ta", 0.4585, 0.3333, 0.9344], ["N", 0.2151, 0.0699, 0.7662], ["O", 0.4436, 0.5224, 0.8602], ["La", 0.4095, 0.068, 0.8028], ["N", 0.8428, 0.3574, 0.6916], ["La", 0.6559, 0.6798, 0.8996], ["N", 0.2388, 0.6511, 0.8647], ["La", 0.1178, 0.3427, 0.7414], ["O", 0.6118, 0.9859, 0.915], ["O", 0.4923, 0.0068, 0.6404], ["Ta", 0.69, 0.3046, 0.7201], ["O", 0.3411, 0.1891, 0.9637], ["Ta", 0.0034, 0.3439, 0.6654], ["N", 0.5396, 0.8237, 0.7545], ["Ta", 0.8698, 0.7531, 0.8257], ["Ta", 0.3124, 0.7299, 0.8249], ["O", 0.2893, 0.9153, 0.8483], ["N", 0.9888, 0.4906, 0.9626], ["O", 0.2082, 0.995, 0.6958], ["O", 0.652, 0.9494, 0.6941], ["Ta", 0.5486, 0.6794, 0.7778], ["Ta", 0.1722, 0.8063, 0.8785], ["O", 0.146, 0.3383, 0.6401], ["Ta", 0.9988, 0.3418, 0.9424], ["O", 0.1799, 0.3603, 0.8521], ["O", 0.8242, 0.1711, 0.9633], ["Ta", 0.5076, 0.6748, 0.6591], ["Ta", 0.3424, 0.3891, 0.8266], ["O", 0.6418, 0.5972, 0.7529], ["O", 0.0103, 0.4188, 0.7845], ["N", 0.5238, 0.3101, 0.7462], ["O", 0.6663, 0.3277, 0.9643], ["O", 0.6576, 0.47, 0.9173], ["O", 0.3498, 0.3712, 0.9097], ["N", 0.3456, 0.6711, 0.6435], ["O", 0.3761, 0.6081, 0.8076], ["O", 0.0102, 0.9942, 0.9638], ["N", 0.8533, 0.5984, 0.7983], ["O", 0.659, 0.4592, 0.6963], ["N", 0.849, 0.6657, 0.9618], ["O", 0.9713, 0.1121, 0.7625], ["O", 0.149, 0.4858, 0.6938], ["O", 0.8196, 0.3154, 0.9191], ["N", 0.8581, 0.6798, 0.6423], ["O", 0.3517, 0.1679, 0.6407], ["O", 0.0057, 0.7424, 0.8531], ["Ta", 0.002, 0.5756, 0.7761], ["O", 0.496, 0.1454, 0.6975], ["N", 0.6786, 0.845, 0.6417], ["Ta", 0.8166, 0.9947, 0.672], ["O", 0.4306, 0.6614, 0.9099], ["O", 0.8467, 0.1633, 0.6408], ["O", 0.1309, 0.6356, 0.7405], ["Ta", 0.0056, 0.8336, 0.667], ["Ta", 0.6588, 0.439, 0.7807], ["O", 0.8666, 0.86, 0.9146], ["O", 0.4036, 0.0002, 0.7489], ["N", 0.2979, 0.287, 0.7162], ["Ta", 0.5279, 0.9477, 0.7281], ["O", 0.6191, 0.8181, 0.9614], ["O", 0.5226, 0.4769, 0.8021], ["O", 0.7348, 0.6999, 0.854], ["N", 0.9972, 0.6748, 0.6907], ["O", 0.5059, 0.005, 0.9644], ["Ta", 0.8432, 0.5234, 0.9362], ["O", 0.8847, 0.8847, 0.6912], ["Ta", 0.1669, 0.6707, 0.7005], ["O", 0.9827, 0.6626, 0.9117], ["O", 0.3083, 0.8241, 0.9128], ["O", 0.4985, 0.4834, 0.9634], ["N", 0.1828, 0.8686, 0.6436]]}, "structure_after_r2scan": {"lattice_angstrom": [[9.228, 5.328, 0.0], [-9.228, 5.328, 0.0], [0.0, 0.0, 45.37]], "sites_fractional": [["Si", 0.9984, 0.4982, 0.6042], ["Si", 0.172, 0.8401, 0.6049], ["Si", 0.9998, 0.9998, 0.6045], ["Si", 0.1671, 0.3355, 0.6039], ["Si", 0.3349, 0.6692, 0.6064], ["Si", 0.3379, 0.1711, 0.6034], ["Si", 0.5032, 0.5064, 0.6037], ["Si", 0.6715, 0.8361, 0.6029], ["Si", 0.5021, 0.0012, 0.6036], ["Si", 0.6696, 0.3386, 0.6033], ["Si", 0.8383, 0.6692, 0.6041], ["Si", 0.836, 0.1657, 0.6035], ["C", 0.1677, 0.669, 0.5921], ["C", 0.3372, 0.004, 0.5897], ["C", 0.1684, 0.1678, 0.5914], ["C", 0.3339, 0.5021, 0.5907], ["C", 0.5016, 0.8348, 0.5904], ["C", 0.502, 0.3378, 0.5904], ["C", 0.6713, 0.6688, 0.5897], ["C", 0.8367, 0.0022, 0.5894], ["C", 0.6695, 0.1692, 0.5911], ["C", 0.8354, 0.5024, 0.5895], ["C", 0.0037, 0.8365, 0.5904], ["C", 0.0006, 0.3334, 0.5896], ["Si", 0.1669, 0.667, 0.5494], ["Si", 0.3337, 0.0003, 0.5484], ["Si", 0.1667, 0.1665, 0.5489], ["Si", 0.3332, 0.5006, 0.549], ["Si", 0.4997, 0.8332, 0.5488], ["Si", 0.5002, 0.3343, 0.5486], ["Si", 0.6677, 0.6668, 0.5485], ["Si", 0.834, 0.0003, 0.5482], ["Si", 0.6673, 0.167, 0.5488], ["Si", 0.8338, 0.5006, 0.5484], ["Si", 0.0005, 0.8337, 0.5487], ["Si", 0.9999, 0.3333, 0.5484], ["C", 0.1667, 0.5, 0.5348], ["C", 0.3333, 0.8333, 0.5348], ["C", 0.1667, 1.0, 0.5348], ["C", 0.3333, 0.3333, 0.5348], ["C", 0.5, 0.6667, 0.5348], ["C", 0.5, 0.1667, 0.5348], ["C", 0.6667, 0.5, 0.5348], ["C", 0.8333, 0.8333, 0.5348], ["C", 0.6667, 1.0, 0.5348], ["C", 0.8333, 0.3333, 0.5348], ["C", 0.0, 0.6667, 0.5348], ["C", 0.0, 0.1667, 0.5348], ["Si", 0.1667, 0.5, 0.493], ["Si", 0.3333, 0.8333, 0.493], ["Si", 0.1667, 1.0, 0.493], ["Si", 0.3333, 0.3333, 0.493], ["Si", 0.5, 0.6667, 0.493], ["Si", 0.5, 0.1667, 0.493], ["Si", 0.6667, 0.5, 0.493], ["Si", 0.8333, 0.8333, 0.493], ["Si", 0.6667, 1.0, 0.493], ["Si", 0.8333, 0.3333, 0.493], ["Si", 0.0, 0.6667, 0.493], ["Si", 0.0, 0.1667, 0.493], ["C", 0.1667, 0.6667, 0.4791], ["C", 0.3333, 0.0, 0.4791], ["C", 0.1667, 0.1667, 0.4791], ["C", 0.3333, 0.5, 0.4791], ["C", 0.5, 0.8333, 0.4791], ["C", 0.5, 0.3333, 0.4791], ["C", 0.6667, 0.6667, 0.4791], ["C", 0.8333, 0.0, 0.4791], ["C", 0.6667, 0.1667, 0.4791], ["C", 0.8333, 0.5, 0.4791], ["C", 0.0, 0.8333, 0.4791], ["C", 0.0, 0.3333, 0.4791], ["Si", 0.1667, 0.6667, 0.4375], ["Si", 0.3333, 0.0, 0.4375], ["Si", 0.1667, 0.1667, 0.4375], ["Si", 0.3333, 0.5, 0.4375], ["Si", 0.5, 0.8333, 0.4375], ["Si", 0.5, 0.3333, 0.4375], ["Si", 0.6667, 0.6667, 0.4375], ["Si", 0.8333, 0.0, 0.4375], ["Si", 0.6667, 0.1667, 0.4375], ["Si", 0.8333, 0.5, 0.4375], ["Si", 0.0, 0.8333, 0.4375], ["Si", 0.0, 0.3333, 0.4375], ["C", 1.0, 0.5, 0.4238], ["C", 0.1667, 0.8333, 0.4238], ["C", 0.0, 0.0, 0.4238], ["C", 0.1667, 0.3333, 0.4238], ["C", 0.3333, 0.6667, 0.4238], ["C", 0.3333, 0.1667, 0.4238], ["C", 0.5, 0.5, 0.4238], ["C", 0.6667, 0.8333, 0.4238], ["C", 0.5, 1.0, 0.4238], ["C", 0.6667, 0.3333, 0.4238], ["C", 0.8333, 0.6667, 0.4238], ["C", 0.8333, 0.1667, 0.4238], ["Si", 1.0, 0.5, 0.382], ["Si", 0.1667, 0.8333, 0.382], ["Si", 0.0, 0.0, 0.382], ["Si", 0.1667, 0.3333, 0.382], ["Si", 0.3333, 0.6667, 0.382], ["Si", 0.3333, 0.1667, 0.382], ["Si", 0.5, 0.5, 0.382], ["Si", 0.6667, 0.8333, 0.382], ["Si", 0.5, 1.0, 0.382], ["Si", 0.6667, 0.3333, 0.382], ["Si", 0.8333, 0.6667, 0.382], ["Si", 0.8333, 0.1667, 0.382], ["C", 0.1667, 0.6667, 0.3681], ["C", 0.3333, 0.0, 0.3681], ["C", 0.1667, 0.1667, 0.3681], ["C", 0.3333, 0.5, 0.3681], ["C", 0.5, 0.8333, 0.3681], ["C", 0.5, 0.3333, 0.3681], ["C", 0.6667, 0.6667, 0.3681], ["C", 0.8333, 0.0, 0.3681], ["C", 0.6667, 0.1667, 0.3681], ["C", 0.8333, 0.5, 0.3681], ["C", 0.0, 0.8333, 0.3681], ["C", 0.0, 0.3333, 0.3681], ["H", 0.1667, 0.6667, 0.3445], ["H", 0.3333, 0.0, 0.3445], ["H", 0.1667, 0.1667, 0.3445], ["H", 0.3333, 0.5, 0.3445], ["H", 0.5, 0.8333, 0.3445], ["H", 0.5, 0.3333, 0.3445], ["H", 0.6667, 0.6667, 0.3445], ["H", 0.8333, 0.0, 0.3445], ["H", 0.6667, 0.1667, 0.3445], ["H", 0.8333, 0.5, 0.3445], ["H", 0.0, 0.8333, 0.3445], ["H", 0.0, 0.3333, 0.3445], ["Si", 0.9978, 0.4981, 0.0009], ["Si", 0.1628, 0.8318, 0.9994], ["Si", 0.0001, 0.9962, 0.9993], ["Si", 0.1623, 0.3286, 0.0013], ["Si", 0.3291, 0.6658, 0.0011], ["Si", 0.3325, 0.1664, 1.0], ["Si", 0.4994, 0.4961, 0.9993], ["Si", 0.6563, 0.8269, 0.997], ["Si", 0.4969, 0.9971, 0.0012], ["Si", 0.6646, 0.3304, 0.0009], ["Si", 0.834, 0.6664, 0.9995], ["Si", 0.8289, 0.1615, 0.0007], ["C", 0.163, 0.6651, 0.014], ["C", 0.331, 0.9987, 0.0133], ["C", 0.1649, 0.1639, 0.0138], ["C", 0.3317, 0.4977, 0.0129], ["C", 0.4968, 0.8313, 0.0144], ["C", 0.4991, 0.3313, 0.0143], ["C", 0.6648, 0.6654, 0.0122], ["C", 0.8294, 0.9944, 0.0118], ["C", 0.6645, 0.1639, 0.0142], ["C", 0.8309, 0.498, 0.0139], ["C", 0.9979, 0.8315, 0.0144], ["C", 0.996, 0.3297, 0.0145], ["Si", 0.1657, 0.6666, 0.0555], ["Si", 0.3326, 0.9996, 0.0553], ["Si", 0.1663, 0.1658, 0.0554], ["Si", 0.3333, 0.4996, 0.0552], ["Si", 0.4998, 0.833, 0.0556], ["Si", 0.4999, 0.3331, 0.0556], ["Si", 0.6665, 0.6669, 0.0546], ["Si", 0.8323, 0.9982, 0.0546], ["Si", 0.6663, 0.1662, 0.0558], ["Si", 0.8329, 0.4999, 0.0555], ["Si", 0.9994, 0.8329, 0.0554], ["Si", 0.999, 0.3326, 0.0558], ["C", 0.1667, 0.5, 0.0693], ["C", 0.3333, 0.8333, 0.0693], ["C", 0.1667, 1.0, 0.0693], ["C", 0.3333, 0.3333, 0.0693], ["C", 0.5, 0.6667, 0.0693], ["C", 0.5, 0.1667, 0.0693], ["C", 0.6667, 0.5, 0.0693], ["C", 0.8333, 0.8333, 0.0693], ["C", 0.6667, 1.0, 0.0693], ["C", 0.8333, 0.3333, 0.0693], ["C", 0.0, 0.6667, 0.0693], ["C", 0.0, 0.1667, 0.0693], ["Si", 0.1667, 0.5, 0.111], ["Si", 0.3333, 0.8333, 0.111], ["Si", 0.1667, 1.0, 0.111], ["Si", 0.3333, 0.3333, 0.111], ["Si", 0.5, 0.6667, 0.111], ["Si", 0.5, 0.1667, 0.111], ["Si", 0.6667, 0.5, 0.111], ["Si", 0.8333, 0.8333, 0.111], ["Si", 0.6667, 1.0, 0.111], ["Si", 0.8333, 0.3333, 0.111], ["Si", 0.0, 0.6667, 0.111], ["Si", 0.0, 0.1667, 0.111], ["C", 0.1667, 0.6667, 0.1249], ["C", 0.3333, 0.0, 0.1249], ["C", 0.1667, 0.1667, 0.1249], ["C", 0.3333, 0.5, 0.1249], ["C", 0.5, 0.8333, 0.1249], ["C", 0.5, 0.3333, 0.1249], ["C", 0.6667, 0.6667, 0.1249], ["C", 0.8333, 0.0, 0.1249], ["C", 0.6667, 0.1667, 0.1249], ["C", 0.8333, 0.5, 0.1249], ["C", 0.0, 0.8333, 0.1249], ["C", 0.0, 0.3333, 0.1249], ["Si", 0.1667, 0.6667, 0.1665], ["Si", 0.3333, 0.0, 0.1665], ["Si", 0.1667, 0.1667, 0.1665], ["Si", 0.3333, 0.5, 0.1665], ["Si", 0.5, 0.8333, 0.1665], ["Si", 0.5, 0.3333, 0.1665], ["Si", 0.6667, 0.6667, 0.1665], ["Si", 0.8333, 0.0, 0.1665], ["Si", 0.6667, 0.1667, 0.1665], ["Si", 0.8333, 0.5, 0.1665], ["Si", 0.0, 0.8333, 0.1665], ["Si", 0.0, 0.3333, 0.1665], ["C", 1.0, 0.5, 0.1802], ["C", 0.1667, 0.8333, 0.1802], ["C", 0.0, 0.0, 0.1802], ["C", 0.1667, 0.3333, 0.1802], ["C", 0.3333, 0.6667, 0.1802], ["C", 0.3333, 0.1667, 0.1802], ["C", 0.5, 0.5, 0.1802], ["C", 0.6667, 0.8333, 0.1802], ["C", 0.5, 1.0, 0.1802], ["C", 0.6667, 0.3333, 0.1802], ["C", 0.8333, 0.6667, 0.1802], ["C", 0.8333, 0.1667, 0.1802], ["Si", 1.0, 0.5, 0.222], ["Si", 0.1667, 0.8333, 0.222], ["Si", 0.0, 0.0, 0.222], ["Si", 0.1667, 0.3333, 0.222], ["Si", 0.3333, 0.6667, 0.222], ["Si", 0.3333, 0.1667, 0.222], ["Si", 0.5, 0.5, 0.222], ["Si", 0.6667, 0.8333, 0.222], ["Si", 0.5, 1.0, 0.222], ["Si", 0.6667, 0.3333, 0.222], ["Si", 0.8333, 0.6667, 0.222], ["Si", 0.8333, 0.1667, 0.222], ["C", 0.1667, 0.6667, 0.2359], ["C", 0.3333, 0.0, 0.2359], ["C", 0.1667, 0.1667, 0.2359], ["C", 0.3333, 0.5, 0.2359], ["C", 0.5, 0.8333, 0.2359], ["C", 0.5, 0.3333, 0.2359], ["C", 0.6667, 0.6667, 0.2359], ["C", 0.8333, 0.0, 0.2359], ["C", 0.6667, 0.1667, 0.2359], ["C", 0.8333, 0.5, 0.2359], ["C", 0.0, 0.8333, 0.2359], ["C", 0.0, 0.3333, 0.2359], ["H", 0.1667, 0.6667, 0.2595], ["H", 0.3333, 0.0, 0.2595], ["H", 0.1667, 0.1667, 0.2595], ["H", 0.3333, 0.5, 0.2595], ["H", 0.5, 0.8333, 0.2595], ["H", 0.5, 0.3333, 0.2595], ["H", 0.6667, 0.6667, 0.2595], ["H", 0.8333, 0.0, 0.2595], ["H", 0.6667, 0.1667, 0.2595], ["H", 0.8333, 0.5, 0.2595], ["H", 0.0, 0.8333, 0.2595], ["H", 0.0, 0.3333, 0.2595], ["Ta", 0.6408, 0.143, 0.9344], ["O", 0.9855, 0.9859, 0.6411], ["O", 0.3566, 0.8053, 0.7019], ["Ta", 0.0187, 0.8545, 0.9354], ["O", 0.1104, 0.4027, 0.9086], ["Ta", 0.8143, 0.4861, 0.667], ["O", 0.701, 0.1191, 0.7326], ["O", 0.1544, 0.8365, 0.9639], ["O", 0.5057, 0.1798, 0.9174], ["O", 0.8202, 0.4243, 0.7506], ["O", 0.3863, 0.4973, 0.7521], ["O", 0.7252, 0.7504, 0.8002], ["O", 0.9505, 0.1604, 0.6909], ["O", 0.1518, 0.9272, 0.9027], ["Ta", 0.4886, 0.4454, 0.7242], ["O", 0.4877, 0.8755, 0.8176], ["O", 0.4963, 0.5881, 0.6979], ["O", 0.0073, 0.9333, 0.8178], ["O", 0.1775, 0.6997, 0.7981], ["O", 0.3102, 0.1846, 0.8263], ["O", 0.2107, 0.3067, 0.7932], ["Ta", 0.3622, 0.0354, 0.6636], ["O", 0.6748, 0.3556, 0.6393], ["O", 0.325, 0.6771, 0.9653], ["O", 0.6341, 0.2645, 0.8039], ["O", 0.1379, 0.3177, 0.9652], ["Ta", 0.4492, 0.7991, 0.9351], ["Ta", 0.3377, 0.1134, 0.7313], ["Ta", 0.277, 0.4827, 0.8826], ["N", 0.974, 0.4689, 0.6417], ["Ta", 0.1173, 0.0943, 0.7923], ["O", 0.5127, 0.5322, 0.6395], ["Ta", 0.4618, 0.3268, 0.9351], ["N", 0.2336, 0.0507, 0.768], ["O", 0.4476, 0.5033, 0.8608], ["La", 0.423, 0.0489, 0.8032], ["N", 0.8506, 0.3515, 0.6914], ["La", 0.662, 0.6753, 0.8982], ["N", 0.2457, 0.6345, 0.8654], ["La", 0.1273, 0.3249, 0.743], ["O", 0.6138, 0.9791, 0.9149], ["O", 0.4931, 0.0057, 0.6401], ["Ta", 0.6952, 0.2844, 0.72], ["O", 0.3428, 0.1833, 0.964], ["Ta", 0.0025, 0.33, 0.6651], ["N", 0.5547, 0.8058, 0.7553], ["Ta", 0.8785, 0.7319, 0.8253], ["Ta", 0.3187, 0.7122, 0.8255], ["O", 0.2957, 0.8942, 0.8479], ["N", 0.9887, 0.4834, 0.9624], ["O", 0.2204, 0.981, 0.6966], ["O", 0.6398, 0.9002, 0.6919], ["Ta", 0.5558, 0.6585, 0.7786], ["Ta", 0.1774, 0.7909, 0.8787], ["O", 0.1478, 0.3307, 0.6398], ["Ta", 0.9983, 0.3339, 0.9424], ["O", 0.1843, 0.3463, 0.8519], ["O", 0.8232, 0.166, 0.9634], ["Ta", 0.5121, 0.6855, 0.6616], ["Ta", 0.346, 0.3744, 0.8264], ["O", 0.649, 0.5752, 0.7536], ["O", 0.0151, 0.3963, 0.7853], ["N", 0.5338, 0.2892, 0.7466], ["O", 0.6652, 0.3244, 0.9641], ["O", 0.6584, 0.4658, 0.9171], ["O", 0.3473, 0.3576, 0.9104], ["N", 0.3479, 0.6726, 0.6443], ["O", 0.3845, 0.5888, 0.8087], ["O", 0.0129, 0.9897, 0.9634], ["N", 0.86, 0.5772, 0.798], ["O", 0.6624, 0.4436, 0.697], ["N", 0.8528, 0.6627, 0.9615], ["O", 0.9971, 0.0977, 0.7644], ["O", 0.1538, 0.4621, 0.6936], ["O", 0.8195, 0.3095, 0.9192], ["N", 0.8627, 0.6721, 0.6424], ["O", 0.353, 0.1745, 0.6404], ["O", 0.0134, 0.7188, 0.8527], ["Ta", 0.0091, 0.5532, 0.7762], ["O", 0.5018, 0.1323, 0.6971], ["N", 0.682, 0.8388, 0.6404], ["Ta", 0.8216, 0.9805, 0.6709], ["O", 0.4355, 0.6511, 0.9102], ["O", 0.846, 0.1543, 0.6405], ["O", 0.1252, 0.6041, 0.7395], ["Ta", 0.0102, 0.8207, 0.6673], ["Ta", 0.6666, 0.4183, 0.7812], ["O", 0.8718, 0.8554, 0.9143], ["O", 0.4215, 0.9833, 0.7495], ["N", 0.3064, 0.2672, 0.7176], ["Ta", 0.5358, 0.9225, 0.7282], ["O", 0.621, 0.814, 0.9617], ["O", 0.5279, 0.4529, 0.8028], ["O", 0.7436, 0.6776, 0.8538], ["N", 0.0036, 0.6648, 0.6904], ["O", 0.5075, 0.0007, 0.9645], ["Ta", 0.8441, 0.517, 0.9364], ["O", 0.8919, 0.8752, 0.6911], ["Ta", 0.1688, 0.6455, 0.6997], ["O", 0.9837, 0.6531, 0.9116], ["O", 0.3124, 0.8128, 0.9128], ["O", 0.5005, 0.4792, 0.9634], ["N", 0.1873, 0.8723, 0.643]]}, "definitions": "The barrier for holes is the channel's valence edge less the insulator's, and that for electrons is the insulator's conduction edge less the channel's. By our own rule, the glass's valence edge passes over one filled level for every 20 anions, which in oxides usually puts it 0.2 to 0.7 eV under the highest, and with nitrogen can put it further. Its conduction edge passes over up to as many empty levels that are spread over fewer than ten atoms.", "run_times": ["r²SCAN and HSE06 on the channel's crystal (8 atoms): 8 s on 16 vCPUs (Intel Xeon).", "melt, quench and vibrations of the glass with PET-MAD, 6 runs (99 atoms): 1,148 to 2,768 s each on 4 vCPUs (AMD EPYC, Intel Xeon).", "r²SCAN relaxation of the glass in the DFT code, 6 runs (99 atoms): 206 to 653 s each on 16 vCPUs (AMD EPYC, Intel Xeon).", "levels of the glass in the DFT code, once with HSE06 and twice with dielectric-dependent PBE0, 6 runs (99 atoms): 255 to 843 s each on 16 vCPUs (AMD EPYC).", "melt and quench of the insulator on the channel with PET-MAD, 10 runs (271 atoms): 678 to 1,965 s each on 16 vCPUs (AMD EPYC, Intel Xeon).", "r²SCAN relaxation of the stack in the DFT code, 10 runs (367 atoms): 216 to 543 s each on 16 vCPUs (AMD EPYC, Intel Xeon)."]}